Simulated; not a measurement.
{"formula": "Pt2IrSe6", "space_group": "C2/m", "property": "optical response and colour of a metal", "method": {"name": "r²SCAN+rVV10", "program": "dft", "known_error": "In our tests on 21 metals, its reflectance near 633 nm missed the measured one by 4 percentage points in the median, but by 19 to 28 in copper, TiN and AuAl₂, and in an earlier test by 38 in VN."}, "notes": ["The spectrum is that of independent particles, without local fields or spin–orbit coupling. The free electrons' damping isn't calculated, but taken as 0.1 eV. The transitions between bands are smeared by 0.1 eV, and their lifetimes, which would smooth peaks and dips, are left out.", "A reflectance is a flat surface's at normal incidence, and the colour is that of its mirror reflection in daylight. They and ε are means over polarisations. The film is free-standing and has that mean ε, and the sunlight is AM1.5G. The sphere is far smaller than the wavelength, and a value for a range is a mean over photon energy.", "Local fields would change ε most for light polarised perpendicular to its layers.", "The lowest plasmon is taken as the first energy at which ε₁ rises through zero with an ε₂ under 2, or under 5 if that zero is sharp. The strongest peak of energy loss can lie far higher."], "values": {"unscreened_plasma_energy_of_free_electrons_eV": 2.28, "least_unscreened_plasma_energy_over_polarisations_eV": 1.41, "polarisation_of_plasmon_and_onset": "in the direction in which the crystal conducts best", "lowest_plasmon_eV": 0.95, "interband_onset_eV": null, "width_of_clear_window_above_plasmon_eV": 0.0, "reflectance_percent": {"450 nm": 41, "550 nm": 41, "633 nm": 40, "650 nm": 40}, "permittivity_at_633_nm": {"ε1": 12, "ε2": 12}, "interband_ε2": {"0.5 eV": 22, "0.75 eV": 17, "1 eV": 9.2, "1.25 eV": 10, "1.5 eV": 11, "2 eV": 12, "3 eV": 13, "5 eV": 5.1}, "colour_CIELAB": {"L*": 70, "a*": 0, "b*": 0, "C*": 0}, "sunlight_absorbed_by_an_opaque_piece_percent": 58, "daylight_through_a_10_nm_film_percent": 30, "width_of_hyperbolic_range_eV": 0.0, "absorption_of_a_small_sphere_in_water_um2_per_um3": {"400 to 700 nm": 12, "700 to 1350 nm": 5.3}, "mean_interband_ε2_from_800_to_2500_nm": 13}, "structure": {"cell": {"a": 15.522, "b": 3.688, "c": 6.925, "beta": 98.47}, "sites": [["Pt", "4i", 0.3337, 0, 0.6656], ["Ir", "2a", 0, 0, 0], ["Se", "4i", 0.161, 0, 0.0881], ["Se", "4i", 0.1702, 0, 0.5804], ["Se", "4i", 0.4956, 0, 0.7568]], "relaxed_in": "r²SCAN+rVV10", "starting_structure": "a calculated one from the Alexandria database"}, "ground_state": {"method": "r²SCAN+rVV10", "program": "dft", "energy_above_hull_meV_per_atom": 53, "magnetic_order": "none"}, "notes_on_the_results": {"notes": ["The free electrons' plasma energy is 2.28 eV (2.8 along b, 2.4 at 44° from c and 1.4 at 35° from a). The plasmon is given for light polarised in the direction in which the crystal conducts best. With the transitions between bands, the lowest plasmon lies at 0.95 eV, where that polarisation's ε₁ rises through zero and ε₂, with the free electrons' part, is 4.5. With such a loss a zero counts only if its width is under a fifth of its energy, and this one's width is 0.13 eV, which depends on the assumed damping.", "Up to 8 eV, the mean ε₂ of the transitions between bands has local peaks of 14 at 2.3 eV and 8.4 at 6.2 eV. For light polarised in the direction in which the crystal conducts best, the ε₂ of the transitions between bands is already over 1 at 0.3 eV, the lowest energy that is looked at, so no onset is given. It is over 1 at the plasmon, so no clear window, in which it would stay under 1, opens there.", "At 633 nm, by axis, ε is 2.8 + 7.4i at 38° from c, 16 + 13i along b and 17 + 15i at 46° from a. Depending on the polarisation, the reflectance runs from 32 to 45%, a contrast of 14 points by the unrounded values.", "Between 0.5 and 5 eV, a small sphere of it in water absorbs with its most prominent peak at 4.76 eV, where its cross-section for each volume is 54 μm² per μm³ and ε is −1.3 + 5.6i for the polarisation that absorbs most. The sphere's plasmon needs ε₁ near −3.5 and a small ε₂.", "From 3.65 eV to 5.00 eV, ε₁ is negative for one polarisation and positive for another, and that is the widest of several such stretches. But to count as hyperbolic it has to be larger in size than ε₂ in both, and no such range is 0.05 eV wide. Within that stretch it comes nearest at 4.19 eV, where ε is −3.6 + 8.8i along b and 2.0 + 4.8i at 40° from c."]}, "run_times": {"this_property": ["r²SCAN+rVV10 single point with independent-particle optics (9 atoms, 288 k-points, 144-point k-mesh for the optics, 146 bands, k·p interpolation between the k-points): 46 s on 16 vCPUs (AMD EPYC)."]}}